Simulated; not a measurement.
{"material": "Two layers of H-MoTe₂, parallel, at −1% biaxial strain", "series": ["Two layers of H-MoTe₂, parallel: the biaxial strain changes"], "method": "Plane-wave PAW DFT in VASP, with static nuclei and a dipole correction, for a free-standing stack. It's relaxed in r²SCAN+rVV10 at 380 eV and 12×12 k-points, and again in each of rev-vdW-DF2, optB86b-vdW and LDA, on that method's own lattice. The lattice is the lone layer's, with the stated strain (positive is tensile). HSE06-D3(BJ) gives single points on the r²SCAN+rVV10 structures, at 350 eV and 9×9 k-points. Levels are generalised Kohn–Sham ones, on the mesh and the lines of symmetry, or for HSE06 on its mesh and at the main method's edges and valleys. Spin–orbit coupling is left out unless it's named, and starts with spin were tried in r²SCAN+rVV10. Each layer's type of structure is assumed, and it may never have been made in that form. The whole upper layer is shifted along the cell's long diagonal, and at each shift only its mean place in the plane is held. Each stacking keeps its symmetry, which in the hollows is threefold. Barriers and stresses are read from a Fourier series through those energies and slopes. Real bilayers switch by moving their walls, so the barrier gives no coercive field. The FFT grids are set by hand, so that compared runs share them, and VASP warns wherever one is under its accurate size.", "definitions": "In the eclipsed stacking the facing anions lie over each other, and the hollow ones are a third and two thirds of the cell's long diagonal from it. A stacking's letters are its planes' sites from the bottom, with capitals for the anions and a space between layers. Two layers are parallel if the sites run the same way from the first plane of each to its second. The binding energy is against the layers alone on the same lattice, per area of one interface, and a spacing is between the facing planes of atoms. The potential's step is the electrostatic potential in the vacuum above less that below, and so is positive where the dipole points up. An electron's vacuum level is that much higher below than above. The polarisation is the dipole per area, which is ε₀ times the step. The moved electrons are those that cross the middle of a gap as the layers are put together.", "known_errors": ["Against measurements, r²SCAN+rVV10's mean absolute error, as a share of their mean, is 16% for the steps of BN's and four dichalcogenides' parallel stacks of 2 to 6 layers (chiefly Wang et al., arXiv:2108.07659, and Cao et al., arXiv:2407.20303; 14 values, mostly too low; 18% in changes between like cases, with 13 of 16 the right way; mark met); 2.8% for a BN bilayer's steps up to 1.7 GPa (arXiv:2609.30491; 5 values, mostly too high; 13% in changes between like cases, with 10 of 10 the right way; mark met); 6% for the splittings at K between the layers of WSe₂ (2 values; 36% in changes between like cases, with 1 of 1 the right way; mark met); 7% for bilayers' shear modes (10 values, mostly too low; 29% in changes between like cases, with 4 of 4 the right way; mark met); 6% for their breathing modes (7 values, mostly too low; 48% in changes between like cases, with 5 of 5 the right way; mark met); 51% for a shear wall's width in WS₂ (Weston et al., arXiv:1911.12664, who don't define it; 1 value, too high; mark missed); 0.3% for hexagonal layers' lattice constants, against their bulk crystals' (11 values, mostly too high; 2.2% in changes between like cases, with 53 of 53 the right way; mark met); 1.6% for the distances between layers' middles, against their bulk crystals' (13 values, mostly too high; 3.4% in changes between like cases, with 67 of 67 the right way; mark met). The marks are our own, and were set beforehand.", "Barriers and binding energies weren't checked against measurements. In an early sample of these bilayers, the bridge's energy differs from the RPA's by 6% (40 cases, and 30% at worst) in r²SCAN+rVV10, and by 77% (40 cases, mostly above, and 124% at worst) in HSE06-D3(BJ). Neither the RPA nor HSE06-D3(BJ) has its own spacings, on which that energy depends steeply.", "The LDA has no long-range dispersion. Its binding energies in an early sample of bilayers differ from r²SCAN+rVV10's by 34% (144 cases, mostly below, and 50% at worst).", "In an early sample, Quantum ESPRESSO differs from VASP by 7% (47 cases, mostly below, and at worst −9.9 against +1.9 mV) in the step, and 11% (56 cases, mostly below, and 18% at worst) in the bridge's energy. Each such percentage is the sum of the differences' sizes over the sum of the values'. A later case can differ by more than the sample's worst.", "A Janus layer's own step differs between the codes through Quantum ESPRESSO's potentials, which were made for PBE. In one MoSSe layer its step is 11% under VASP's with PseudoDojo's and 5% over with SG15's, while harder potentials move VASP's by under 2%.", "Band edges and gaps weren't checked against measurements. These methods' gaps, HSE06's included, are usually under a free layer's quasiparticle gap."], "layers_from_the_bottom": [{"layer": "H-MoTe₂", "structure": "trigonal prismatic (H)", "r²SCAN+rVV10": {"own_lattice_constant_A": 3.536, "strain_percent": -1.0, "size_of_its_own_step_V": 0.0}}], "symmetry": "The two hollow stackings are each other's mirror images, with the same energy and opposite dipoles. So only the first is listed, and the bridge and the eclipsed stacking have no vertical dipole.", "lattice_constant_A": {"r²SCAN+rVV10": 3.501, "rev-vdW-DF2": 3.488, "optB86b-vdW": 3.483, "LDA": 3.43}, "binding_energy_in_the_lower_hollow_meV_per_A2": {"r²SCAN+rVV10": 21.25, "LDA": 13.45}, "stackings": {"first hollow": {"sites": "AbA BcB", "spacing_A": {"r²SCAN+rVV10": 3.596, "rev-vdW-DF2": 3.465, "optB86b-vdW": 3.471, "LDA": 3.359}, "potential's_step_mV": {"r²SCAN+rVV10": -46.8, "rev-vdW-DF2": -52.6, "optB86b-vdW": -51.0, "LDA": -62.6, "HSE06-D3(BJ)": -46.5}, "upward_force_left_on_the_upper_layer_eV_per_A_per_cell": {"HSE06-D3(BJ)": -0.201}, "electrons_moved_up_1e12_per_cm2": {"r²SCAN+rVV10": [1.36]}, "rise_of_the_mean_potential_at_the_atoms_between_the_layers_mV": {"r²SCAN+rVV10": -44.3, "rev-vdW-DF2": -49.1, "rev-vdW-DF2 with spin–orbit coupling": -50.0, "optB86b-vdW": -47.5, "LDA": -57.6, "HSE06": -44.3}, "shear_mode_of_rigid_layers_per_cm": {"r²SCAN+rVV10": 14.1, "optB86b-vdW": 15.7, "LDA": 17.7}, "breathing_mode_of_rigid_layers_per_cm": {"r²SCAN+rVV10": 23.2, "rev-vdW-DF2": 24.4, "optB86b-vdW": 24.2, "LDA": 24.9}, "gap_eV": {"r²SCAN+rVV10": 1.141, "rev-vdW-DF2": 0.972, "rev-vdW-DF2 with spin–orbit coupling": 0.859, "optB86b-vdW": 0.976, "LDA": 0.973, "HSE06": 1.462}, "valence_and_conduction_edges_against_the_vacuum_above_eV": {"r²SCAN+rVV10": [-5.03, -3.889], "rev-vdW-DF2": [-5.046, -4.074], "rev-vdW-DF2 with spin–orbit coupling": [-4.916, -4.057], "optB86b-vdW": [-4.996, -4.021], "LDA": [-5.096, -4.123], "HSE06": [-5.167, -3.705]}, "their_places": {"r²SCAN+rVV10": ["K, with 1% and 99% on the layers from the bottom", "0.60 of the way from Γ to K, with 59% and 41% on the layers from the bottom"], "rev-vdW-DF2 with spin–orbit coupling": ["K, with 2% and 98% on the layers from the bottom", "0.61 of the way from Γ to K, with 59% and 41% on the layers from the bottom"], "HSE06": ["K, with 1% and 99% on the layers from the bottom", "0.60 of the way from Γ to K, with 58% and 42% on the layers from the bottom"]}, "splitting_of_the_top_two_filled_levels_at_K_meV": {"r²SCAN+rVV10": 54.0, "rev-vdW-DF2": 62.0, "rev-vdW-DF2 with spin–orbit coupling": 65.0, "optB86b-vdW": 60.0, "LDA": 76.0, "HSE06": 54.0}}, "bridge": {"sites": "midway between the hollows", "energy_over_the_first_hollow_meV_per_cell": {"r²SCAN+rVV10": 17.41, "LDA": 24.66, "HSE06-D3(BJ)": 39.81}, "spacing_A": {"r²SCAN+rVV10": 3.722, "LDA": 3.541}, "upward_force_left_on_the_upper_layer_eV_per_A_per_cell": {"HSE06-D3(BJ)": -0.181}}, "eclipsed": {"sites": "AbA AbA", "energy_over_the_first_hollow_meV_per_cell": {"r²SCAN+rVV10": 79.45, "LDA": 84.58, "HSE06-D3(BJ)": 175.52}, "spacing_A": {"r²SCAN+rVV10": 4.275, "rev-vdW-DF2": 4.172, "optB86b-vdW": 4.174, "LDA": 4.209}, "upward_force_left_on_the_upper_layer_eV_per_A_per_cell": {"HSE06-D3(BJ)": -0.135}}}, "sliding_between_the_hollows": {"change_in_the_step_from_the_first_to_the_second_mV": {"r²SCAN+rVV10": 93.7, "rev-vdW-DF2": 105.1, "optB86b-vdW": 102.0, "LDA": 125.3, "HSE06-D3(BJ)": 92.9}, "half_the_change_in_polarisation_pC_per_m": {"r²SCAN+rVV10": 0.415, "rev-vdW-DF2": 0.465, "optB86b-vdW": 0.452, "LDA": 0.555, "HSE06-D3(BJ)": 0.411}, "methods_agree_on_that_change's_sign": "yes", "barrier_from_the_lower_hollow_meV_per_cell": {"r²SCAN+rVV10": 17.41, "LDA": 24.66}, "barrier_from_the_lower_hollow_meV_per_A2": {"r²SCAN+rVV10": 1.64, "LDA": 2.421}, "largest_shear_stress_out_of_the_lower_hollow_MPa": {"r²SCAN+rVV10": 410.0, "LDA": 627.0}}, "lone_wall_between_opposite_domains": {"model": "These are worked out from each method's sliding curve and the layer's stiffness, by the continuum Frenkel–Kontorova model of two flat sheets that share the strain, and not from a cell with a wall in it. A shear wall runs along the slip, and a tensile one across it. The width is the slip over its steepest gradient.", "layer's_C11_and_C12_N_per_m": {"r²SCAN+rVV10": [98.0, 21.5], "rev-vdW-DF2": [95.8, 20.5], "optB86b-vdW": [96.7, 20.7], "LDA": [104.5, 21.1]}, "shear_wall's_energy_eV_per_nm": {"r²SCAN+rVV10": 0.844, "optB86b-vdW": 0.925, "LDA": 1.062}, "shear_wall's_width_nm": {"r²SCAN+rVV10": 3.85, "optB86b-vdW": 3.48, "LDA": 3.25}, "tensile_wall's_energy_eV_per_nm": {"r²SCAN+rVV10": 1.351, "optB86b-vdW": 1.475, "LDA": 1.682}, "tensile_wall's_width_nm": {"r²SCAN+rVV10": 6.17, "optB86b-vdW": 5.54, "LDA": 5.14}}, "r²SCAN+rVV10_along_the_long_diagonal": {"shift_from_the_eclipsed_stacking_A": [0.0, 1.011, 2.021, 2.527, 3.032], "energy_meV_per_cell": [79.45, 50.2, 0.0, 9.91, 17.41], "spacing_A": [4.275, 3.991, 3.596, 3.669, 3.722], "potential's_step_mV": [0.0, -7.6, -46.8, -29.8, 0.0]}, "r²SCAN+rVV10_structure_in_the_first_hollow": {"cell_A": [[3.0318, -1.7504, 0.0], [3.0318, 1.7504, 0.0], [0.0, 0.0, 25.0]], "fractional_positions": {"Te": "0.0000 0.0000 0.2832; 0.0000 0.0000 0.4281; 0.3333 0.3333 0.5719; 0.3333 0.3333 0.7168", "Mo": "0.3333 0.3333 0.3556; 0.6667 0.6667 0.6444"}}, "run_times": ["r²SCAN+rVV10 relaxation in VASP, 8 runs (3 to 6 atoms): 48 to 319 s each on 8 vCPUs (AMD EPYC, Intel Xeon).", "r²SCAN+rVV10 relaxation in VASP, 4 runs (6 atoms): 344 to 444 s each on 16 vCPUs (AMD EPYC).", "r²SCAN+rVV10 single point and bands in VASP (6 atoms): 148 s on 16 vCPUs (AMD EPYC).", "r²SCAN+rVV10 single points in VASP (6 atoms): 560 s on 8 vCPUs (Intel Xeon).", "rev-vdW-DF2 relaxation in VASP, 10 runs (3 to 6 atoms): 26 to 313 s each on 8 vCPUs (AMD EPYC, Intel Xeon).", "rev-vdW-DF2 single point and bands in VASP (6 atoms): 77 s on 8 vCPUs (AMD EPYC).", "rev-vdW-DF2 single point and bands with spin–orbit coupling in VASP (6 atoms): 277 s on 16 vCPUs (AMD EPYC).", "rev-vdW-DF2 single points in VASP (6 atoms): 351 s on 8 vCPUs (AMD EPYC).", "optB86b-vdW relaxation in VASP, 10 runs (3 to 6 atoms): 28 to 269 s each on 8 vCPUs (AMD EPYC, Intel Xeon).", "optB86b-vdW single point and bands in VASP (6 atoms): 183 s on 8 vCPUs (AMD EPYC).", "optB86b-vdW single points in VASP (6 atoms): 214 s on 8 vCPUs (AMD EPYC).", "LDA relaxation in VASP, 10 runs (3 to 6 atoms): 17 to 387 s each on 8 vCPUs (AMD EPYC, Intel Xeon).", "LDA single point and bands in VASP (6 atoms): 134 s on 8 vCPUs (AMD EPYC).", "LDA single points in VASP (6 atoms): 144 s on 8 vCPUs (AMD EPYC).", "HSE06-D3(BJ) single point in VASP, 3 runs (6 atoms): 634 to 1,246 s each on 32 vCPUs (AMD EPYC, Intel Xeon).", "r²SCAN+rVV10 single points with spin in VASP (6 atoms): 839 s on 8 vCPUs (AMD EPYC).", "r²SCAN+rVV10 single points of the layers, together and alone, in VASP (6 atoms): 281 s on 8 vCPUs (AMD EPYC)."]}